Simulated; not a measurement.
{"formula": "KCa4(BO3)3", "space_group": "Ama2", "property": "large polarons", "method": {"name": "r²SCAN, by Fröhlich's model and Feynman's solution of it, from the band masses, the Born charges and the vibrations at Γ", "program": "dft", "known_error": "In our tests on six simple semiconductors and halides, the electrons' coupling lay within 20% of the value that follows from measurements in five (listed by Devreese, arXiv:cond-mat/0004497) and was half of it in CuCl (whose measured phonon we took from memory), and holes, edges of d or f bands and compounds of Pb, Bi or Po weren't tested."}, "notes": ["Masses are in electron masses, at the polar phonons' energy from each band edge, and α is the Fröhlich coupling. The model leaves out short-range forces, which can trap a carrier whatever its α.", "Here k is in the reciprocal vectors of the cell that is given.", "The remaining notes are on the crystal's structure and ground state.", "The gap in r²SCAN is typically 20 to 30% too narrow, by our tests."], "caution": "Some of these results are doubtful; see the notes after them.", "values": {"electron_frohlich_coupling": 3.4, "electron_polaron_binding_meV": 182, "electron_polaron_mass_m_e": 1.2, "hole_frohlich_coupling": null, "hole_polaron_binding_meV": null, "hole_polaron_mass_m_e": null, "mean_longitudinal_polar_phonon_meV": 51}, "structure": {"cell": {"a": 10.602, "b": 11.477, "c": 6.508}, "sites": [["K", "4b", 0.25, 0.0812, 0.0005], ["Ca", "4a", 0, 0, 0.469], ["Ca", "4b", 0.25, 0.3468, 0.2413], ["Ca", "8c", 0.0288, 0.2866, 0.6102], ["B", "4a", 0, 0, 0.8963], ["B", "4b", 0.25, 0.1211, 0.4438], ["B", "4b", 0.25, 0.3267, 0.8184], ["O", "4a", 0, 0, 0.1063], ["O", "4b", 0.25, 0.0342, 0.586], ["O", "4b", 0.25, 0.3523, 0.6134], ["O", "8c", 0.0264, 0.3983, 0.2909], ["O", "8c", 0.1376, 0.1657, 0.3636], ["O", "8c", 0.1379, 0.3087, 0.924]], "relaxed_in": "r²SCAN", "starting_structure": "a measured one from the Crystallography Open Database"}, "ground_state": {"method": "r²SCAN", "program": "dft", "energy_above_hull_meV_per_atom": 0, "magnetic_order": "none"}, "notes_on_the_results": {"notes": ["ε∞ is 2.99 and ε₀ is 14.6, and 1/ε∞ − 1/ε₀, as a mean over directions, is 0.259. The longitudinal polar modes that screen most lie between 11 and 166 meV. One mean stands for them only roughly.", "Electrons, at Γ: the conductivity mass is 0.56, and α uses ⟨√m⟩² = 0.56. Summed over the polar modes, α is 3.40, and with a mean phonon of 51 meV the length √(ħ/2mω) is 11.6 Å. The polaron is bound by 182 meV, and its mass is 1.2.", "Holes, at the zone-boundary point k = (0, 1, 0): the conductivity mass is 3.5, and α uses ⟨√m⟩² = 4.0. Summed over the polar modes, α is 8.90, and with a mean phonon of 52 meV the length √(ħ/2mω) is 4.3 Å. The polaron is bound by 586 meV, and its mass is 670. With the band's anisotropy, the coupling is taken to add to the polaron's mass as α = 11.08 would in a round band. By direction and band, the masses run from about 2.1 to 12 or more, so one mass stands for them only roughly. The polaron's binding and mass are unsure, since so strongly coupled a carrier may well trap itself and hop, which a large polaron's model doesn't describe. None of these numbers for the holes counts as a value, since in r²SCAN another valley at Γ, or a flat stretch of the band, lies within 0.05 eV of their edge, and the model leaves that out."]}, "run_times": {"this_property": ["r²SCAN DFPT Γ-point phonons, permittivity and Born charges with their ground state (34 atoms, 24 k-points, further k-points of its own for the field's response): 1.7 min on 16 vCPUs (AMD EPYC).", "r²SCAN single point with band energies, 2 runs (34 atoms, 24 k-points, bands at 56 k-points): 17 to 23 s each on 16 vCPUs.", "r²SCAN single point with band energies, 2 runs (34 atoms, 24 k-points, bands at 4 k-points): 13 to 37 s each on 4 vCPUs.", "Together these used 41 vCPU-minutes."]}}